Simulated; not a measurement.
{"material": "amorphous Al₂Mg₂O₅ on 4H-SiC", "family": "amorphous insulators on GaN and silicon carbide", "design": {"channel": "4H-SiC", "host": "Al", "guest": "Mg", "share": 0.5, "nitrogen": 0}, "what": "one periodic stack of amorphous Al₂Mg₂O₅ and 4H-SiC(0001), with two interfaces", "formula": "Al26Mg26C120H24O77Si120", "method": "Quenched from the melt with the learned potential PET-MAD, and partly relaxed in r²SCAN with the channel's inner planes held. The barriers use this stack's line-up, HSE06 edges for the channel, and dielectric-dependent PBE0 edges for the vibrating glass. The channel is two mirrored halves, whose backs are capped with hydrogen and face each other across a gap.", "check_against_measurements": {"summary": "Barriers for holes were compared with 18 photoemission values from three groups, mostly of simple oxides on GaN. A change of insulator within one group's values was 0.63 eV off, against 1.03 eV for predicting no change, but among the metal oxides alone it was hardly better than predicting no change. Barriers for electrons failed the same check (1.6 eV off, no better than no change), and oxynitrides, the interface's own dipole and the other properties are unchecked.", "properties": {"barrier for holes": {"bar": "missed, with an error in a change of 0.63 eV, where 0.5 was allowed and predicting no change gives 1.03", "least_change_taken_as_resolved": "0.65 eV"}}, "failed": {"barrier for electrons": "an error in a change of 1.63 eV, against a bar of 0.50 and 1.60 for predicting no change"}}, "known_limit": "Against 12 measured cases on GaN and SiC, ten of this method's conduction edges were within about 0.8 eV, as often high as low. MgO's was about 3 eV too low, and that of an oxide of Al and Ti 1.5 eV too high. So a change in the barrier for electrons between insulators was no better than predicting none.", "caveats": ["By our own rule, a cell is partly crystallised if its cations' strongest Bragg peak is over half a perfect crystal's. Glassy ones have 0.15 to 0.4 of it, and some lie between.", "The hybrid's gaps of these glasses can miss those of real films by about 2 eV either way. Silica's is 9.9 eV against a measured 8.9 (Afanas'ev and Stesmans, 2000), and MgO's barriers on GaN are 2.3 eV for holes and 0.1 for electrons, against a measured 1.2 and 2.8 (Supardan and colleagues, 2019)."], "against_photoemission": "This very pair wasn't compared. In the check's Al₂O₃ on 4H-SiC, the insulator's conduction edge over the channel's valence edge is 0.82 eV below one group's measured value, and the barrier for holes is 0.71 eV above one group's measured value. In the check's Al₂Hf₂O₇ on 4H-SiC, the insulator's conduction edge over the channel's valence edge is 0.24 eV below one group's measured value, and the barrier for holes is 1.01 eV above one group's measured value. This design may miss by another amount.", "quench_ps": 14.1, "partly_crystallised": false, "strongest_bragg_peak_of_the_cations": 0.311, "barriers_ev": {"electrons": 0.403, "holes": 3.049}, "r2scan_gap_at_one_k_point_ev": 2.776, "largest_force_left_ev_angstrom": 0.076, "structure_from_learned_potential": {"lattice_angstrom": [[9.228, 5.328, 0.0], [-9.228, 5.328, 0.0], [0.0, 0.0, 44.692]], "sites_fractional": [["Si", 0.0027, 0.5055, 0.6131], ["Si", 0.1679, 0.8383, 0.6133], ["Si", 0.004, 0.0043, 0.6131], ["Si", 0.1692, 0.3397, 0.6133], ["Si", 0.3324, 0.6681, 0.6143], ["Si", 0.3338, 0.1689, 0.6125], ["Si", 0.5007, 0.502, 0.6134], ["Si", 0.6697, 0.8387, 0.6145], ["Si", 0.5021, 0.0025, 0.6133], ["Si", 0.668, 0.3362, 0.6123], ["Si", 0.8349, 0.6714, 0.6137], ["Si", 0.8351, 0.1692, 0.6135], ["C", 0.1685, 0.6716, 0.5995], ["C", 0.3349, 0.0026, 0.5992], ["C", 0.1686, 0.1719, 0.5993], ["C", 0.3348, 0.5042, 0.5994], ["C", 0.5002, 0.8343, 0.6002], ["C", 0.5003, 0.3349, 0.5988], ["C", 0.6679, 0.6702, 0.5999], ["C", 0.8367, 0.0037, 0.5994], ["C", 0.6685, 0.1685, 0.5991], ["C", 0.8354, 0.5044, 0.5994], ["C", 0.0015, 0.8366, 0.5992], ["C", 0.0014, 0.3372, 0.5996], ["Si", 0.1671, 0.6676, 0.5569], ["Si", 0.3336, 0.0003, 0.5568], ["Si", 0.1668, 0.1677, 0.5568], ["Si", 0.3336, 0.5009, 0.557], ["Si", 0.4999, 0.833, 0.5574], ["Si", 0.4998, 0.3334, 0.5567], ["Si", 0.6669, 0.6674, 0.5573], ["Si", 0.8338, 0.0005, 0.5571], ["Si", 0.6669, 0.1667, 0.5568], ["Si", 0.8337, 0.5009, 0.5569], ["Si", 0.0, 0.8336, 0.5568], ["Si", 0.0001, 0.3338, 0.557], ["C", 0.1667, 0.5, 0.5429], ["C", 0.3333, 0.8333, 0.5429], ["C", 0.1667, 1.0, 0.5429], ["C", 0.3333, 0.3333, 0.5429], ["C", 0.5, 0.6667, 0.5429], ["C", 0.5, 0.1667, 0.5429], ["C", 0.6667, 0.5, 0.5429], ["C", 0.8333, 0.8333, 0.5429], ["C", 0.6667, 1.0, 0.5429], ["C", 0.8333, 0.3333, 0.5429], ["C", 0.0, 0.6667, 0.5429], ["C", 0.0, 0.1667, 0.5429], ["Si", 0.1667, 0.5, 0.5005], ["Si", 0.3333, 0.8333, 0.5005], ["Si", 0.1667, 1.0, 0.5005], ["Si", 0.3333, 0.3333, 0.5005], ["Si", 0.5, 0.6667, 0.5005], ["Si", 0.5, 0.1667, 0.5005], ["Si", 0.6667, 0.5, 0.5005], ["Si", 0.8333, 0.8333, 0.5005], ["Si", 0.6667, 1.0, 0.5005], ["Si", 0.8333, 0.3333, 0.5005], ["Si", 0.0, 0.6667, 0.5005], ["Si", 0.0, 0.1667, 0.5005], ["C", 0.1667, 0.6667, 0.4864], ["C", 0.3333, 0.0, 0.4864], ["C", 0.1667, 0.1667, 0.4864], ["C", 0.3333, 0.5, 0.4864], ["C", 0.5, 0.8333, 0.4864], ["C", 0.5, 0.3333, 0.4864], ["C", 0.6667, 0.6667, 0.4864], ["C", 0.8333, 0.0, 0.4864], ["C", 0.6667, 0.1667, 0.4864], ["C", 0.8333, 0.5, 0.4864], ["C", 0.0, 0.8333, 0.4864], ["C", 0.0, 0.3333, 0.4864], ["Si", 0.1667, 0.6667, 0.4442], ["Si", 0.3333, 0.0, 0.4442], ["Si", 0.1667, 0.1667, 0.4442], ["Si", 0.3333, 0.5, 0.4442], ["Si", 0.5, 0.8333, 0.4442], ["Si", 0.5, 0.3333, 0.4442], ["Si", 0.6667, 0.6667, 0.4442], ["Si", 0.8333, 0.0, 0.4442], ["Si", 0.6667, 0.1667, 0.4442], ["Si", 0.8333, 0.5, 0.4442], ["Si", 0.0, 0.8333, 0.4442], ["Si", 0.0, 0.3333, 0.4442], ["C", 1.0, 0.5, 0.4302], ["C", 0.1667, 0.8333, 0.4302], ["C", 0.0, 0.0, 0.4302], ["C", 0.1667, 0.3333, 0.4302], ["C", 0.3333, 0.6667, 0.4302], ["C", 0.3333, 0.1667, 0.4302], ["C", 0.5, 0.5, 0.4302], ["C", 0.6667, 0.8333, 0.4302], ["C", 0.5, 1.0, 0.4302], ["C", 0.6667, 0.3333, 0.4302], ["C", 0.8333, 0.6667, 0.4302], ["C", 0.8333, 0.1667, 0.4302], ["Si", 1.0, 0.5, 0.3878], ["Si", 0.1667, 0.8333, 0.3878], ["Si", 0.0, 0.0, 0.3878], ["Si", 0.1667, 0.3333, 0.3878], ["Si", 0.3333, 0.6667, 0.3878], ["Si", 0.3333, 0.1667, 0.3878], ["Si", 0.5, 0.5, 0.3878], ["Si", 0.6667, 0.8333, 0.3878], ["Si", 0.5, 1.0, 0.3878], ["Si", 0.6667, 0.3333, 0.3878], ["Si", 0.8333, 0.6667, 0.3878], ["Si", 0.8333, 0.1667, 0.3878], ["C", 0.1667, 0.6667, 0.3737], ["C", 0.3333, 0.0, 0.3737], ["C", 0.1667, 0.1667, 0.3737], ["C", 0.3333, 0.5, 0.3737], ["C", 0.5, 0.8333, 0.3737], ["C", 0.5, 0.3333, 0.3737], ["C", 0.6667, 0.6667, 0.3737], ["C", 0.8333, 0.0, 0.3737], ["C", 0.6667, 0.1667, 0.3737], ["C", 0.8333, 0.5, 0.3737], ["C", 0.0, 0.8333, 0.3737], ["C", 0.0, 0.3333, 0.3737], ["H", 0.1667, 0.6667, 0.3498], ["H", 0.3333, 0.0, 0.3498], ["H", 0.1667, 0.1667, 0.3498], ["H", 0.3333, 0.5, 0.3498], ["H", 0.5, 0.8333, 0.3498], ["H", 0.5, 0.3333, 0.3498], ["H", 0.6667, 0.6667, 0.3498], ["H", 0.8333, 0.0, 0.3498], ["H", 0.6667, 0.1667, 0.3498], ["H", 0.8333, 0.5, 0.3498], ["H", 0.0, 0.8333, 0.3498], ["H", 0.0, 0.3333, 0.3498], ["Si", 0.9995, 0.5065, 0.9983], ["Si", 0.1691, 0.8398, 0.0005], ["Si", 0.004, 0.0058, 0.0022], ["Si", 0.1639, 0.3351, 0.0008], ["Si", 0.3378, 0.6734, 0.0007], ["Si", 0.3346, 0.1682, 0.0022], ["Si", 0.4994, 0.4992, 0.0004], ["Si", 0.6688, 0.8376, 0.0012], ["Si", 0.5033, 0.0033, 0.9994], ["Si", 0.6698, 0.3381, 0.9992], ["Si", 0.8355, 0.6754, 0.9987], ["Si", 0.8405, 0.1741, 0.9972], ["C", 0.1692, 0.6715, 0.013], ["C", 0.3367, 0.0032, 0.0144], ["C", 0.1697, 0.1715, 0.0151], ["C", 0.3337, 0.5028, 0.0135], ["C", 0.5028, 0.8377, 0.0149], ["C", 0.5019, 0.3348, 0.0143], ["C", 0.666, 0.6682, 0.0134], ["C", 0.8361, 0.0054, 0.0136], ["C", 0.6714, 0.171, 0.0122], ["C", 0.8333, 0.5059, 0.0133], ["C", 0.0021, 0.8376, 0.0149], ["C", 0.0003, 0.339, 0.0137], ["Si", 0.1667, 0.6672, 0.056], ["Si", 0.334, 0.0002, 0.0566], ["Si", 0.1671, 0.1674, 0.0571], ["Si", 0.3333, 0.5006, 0.0563], ["Si", 0.5004, 0.8341, 0.0567], ["Si", 0.5008, 0.3336, 0.0567], ["Si", 0.6666, 0.6666, 0.0562], ["Si", 0.8336, 0.0014, 0.0563], ["Si", 0.6681, 0.1676, 0.0555], ["Si", 0.8332, 0.501, 0.0558], ["Si", 0.0001, 0.8335, 0.0567], ["Si", 0.9994, 0.3343, 0.056], ["C", 0.1667, 0.5, 0.0703], ["C", 0.3333, 0.8333, 0.0703], ["C", 0.1667, 1.0, 0.0703], ["C", 0.3333, 0.3333, 0.0703], ["C", 0.5, 0.6667, 0.0703], ["C", 0.5, 0.1667, 0.0703], ["C", 0.6667, 0.5, 0.0703], ["C", 0.8333, 0.8333, 0.0703], ["C", 0.6667, 1.0, 0.0703], ["C", 0.8333, 0.3333, 0.0703], ["C", 0.0, 0.6667, 0.0703], ["C", 0.0, 0.1667, 0.0703], ["Si", 0.1667, 0.5, 0.1127], ["Si", 0.3333, 0.8333, 0.1127], ["Si", 0.1667, 1.0, 0.1127], ["Si", 0.3333, 0.3333, 0.1127], ["Si", 0.5, 0.6667, 0.1127], ["Si", 0.5, 0.1667, 0.1127], ["Si", 0.6667, 0.5, 0.1127], ["Si", 0.8333, 0.8333, 0.1127], ["Si", 0.6667, 1.0, 0.1127], ["Si", 0.8333, 0.3333, 0.1127], ["Si", 0.0, 0.6667, 0.1127], ["Si", 0.0, 0.1667, 0.1127], ["C", 0.1667, 0.6667, 0.1268], ["C", 0.3333, 0.0, 0.1268], ["C", 0.1667, 0.1667, 0.1268], ["C", 0.3333, 0.5, 0.1268], ["C", 0.5, 0.8333, 0.1268], ["C", 0.5, 0.3333, 0.1268], ["C", 0.6667, 0.6667, 0.1268], ["C", 0.8333, 0.0, 0.1268], ["C", 0.6667, 0.1667, 0.1268], ["C", 0.8333, 0.5, 0.1268], ["C", 0.0, 0.8333, 0.1268], ["C", 0.0, 0.3333, 0.1268], ["Si", 0.1667, 0.6667, 0.169], ["Si", 0.3333, 0.0, 0.169], ["Si", 0.1667, 0.1667, 0.169], ["Si", 0.3333, 0.5, 0.169], ["Si", 0.5, 0.8333, 0.169], ["Si", 0.5, 0.3333, 0.169], ["Si", 0.6667, 0.6667, 0.169], ["Si", 0.8333, 0.0, 0.169], ["Si", 0.6667, 0.1667, 0.169], ["Si", 0.8333, 0.5, 0.169], ["Si", 0.0, 0.8333, 0.169], ["Si", 0.0, 0.3333, 0.169], ["C", 1.0, 0.5, 0.183], ["C", 0.1667, 0.8333, 0.183], ["C", 0.0, 0.0, 0.183], ["C", 0.1667, 0.3333, 0.183], ["C", 0.3333, 0.6667, 0.183], ["C", 0.3333, 0.1667, 0.183], ["C", 0.5, 0.5, 0.183], ["C", 0.6667, 0.8333, 0.183], ["C", 0.5, 1.0, 0.183], ["C", 0.6667, 0.3333, 0.183], ["C", 0.8333, 0.6667, 0.183], ["C", 0.8333, 0.1667, 0.183], ["Si", 1.0, 0.5, 0.2254], ["Si", 0.1667, 0.8333, 0.2254], ["Si", 0.0, 0.0, 0.2254], ["Si", 0.1667, 0.3333, 0.2254], ["Si", 0.3333, 0.6667, 0.2254], ["Si", 0.3333, 0.1667, 0.2254], ["Si", 0.5, 0.5, 0.2254], ["Si", 0.6667, 0.8333, 0.2254], ["Si", 0.5, 1.0, 0.2254], ["Si", 0.6667, 0.3333, 0.2254], ["Si", 0.8333, 0.6667, 0.2254], ["Si", 0.8333, 0.1667, 0.2254], ["C", 0.1667, 0.6667, 0.2395], ["C", 0.3333, 0.0, 0.2395], ["C", 0.1667, 0.1667, 0.2395], ["C", 0.3333, 0.5, 0.2395], ["C", 0.5, 0.8333, 0.2395], ["C", 0.5, 0.3333, 0.2395], ["C", 0.6667, 0.6667, 0.2395], ["C", 0.8333, 0.0, 0.2395], ["C", 0.6667, 0.1667, 0.2395], ["C", 0.8333, 0.5, 0.2395], ["C", 0.0, 0.8333, 0.2395], ["C", 0.0, 0.3333, 0.2395], ["H", 0.1667, 0.6667, 0.2634], ["H", 0.3333, 0.0, 0.2634], ["H", 0.1667, 0.1667, 0.2634], ["H", 0.3333, 0.5, 0.2634], ["H", 0.5, 0.8333, 0.2634], ["H", 0.5, 0.3333, 0.2634], ["H", 0.6667, 0.6667, 0.2634], ["H", 0.8333, 0.0, 0.2634], ["H", 0.6667, 0.1667, 0.2634], ["H", 0.8333, 0.5, 0.2634], ["H", 0.0, 0.8333, 0.2634], ["H", 0.0, 0.3333, 0.2634], ["O", 0.4797, 0.6467, 0.7444], ["O", 0.2366, 0.849, 0.8201], ["Mg", 0.8414, 0.8718, 0.9416], ["Mg", 0.3455, 0.189, 0.7269], ["Mg", 0.9978, 0.6886, 0.9393], ["Al", 0.296, 0.3333, 0.8896], ["Al", 0.686, 0.9986, 0.824], ["O", 0.1662, 0.8584, 0.9638], ["O", 0.384, 0.6798, 0.803], ["Mg", 0.3407, 0.3446, 0.675], ["Mg", 0.0104, 0.4742, 0.7276], ["Al", 0.5309, 0.6768, 0.8183], ["O", 0.6603, 0.1819, 0.7009], ["Al", 0.0431, 0.7804, 0.8178], ["O", 0.4964, 0.4905, 0.6495], ["O", 0.5019, 0.0031, 0.6501], ["O", 0.1234, 0.0821, 0.8583], ["Mg", 0.9875, 0.6658, 0.6779], ["Al", 0.1581, 0.0971, 0.7836], ["O", 0.177, 0.1586, 0.6979], ["O", 0.4607, 0.2942, 0.9096], ["O", 0.6699, 0.4256, 0.8645], ["O", 0.6878, 0.2048, 0.8999], ["O", 0.0034, 0.6215, 0.7918], ["O", 0.019, 0.0077, 0.6501], ["Mg", 0.1861, 0.8523, 0.7281], ["O", 0.6399, 0.4596, 0.7501], ["O", 0.8858, 0.2644, 0.7922], ["O", 0.1399, 0.4355, 0.7564], ["O", 0.1488, 0.6623, 0.7026], ["O", 0.8919, 0.5545, 0.9084], ["O", 0.3613, 0.6827, 0.9634], ["Al", 0.1734, 0.0063, 0.6731], ["O", 0.6685, 0.337, 0.6487], ["Al", 0.5137, 0.8435, 0.9474], ["Al", 0.0305, 0.0246, 0.7228], ["O", 0.0187, 0.0197, 0.9651], ["O", 0.9217, 0.6959, 0.8468], ["Mg", 0.3593, 0.8718, 0.8555], ["Mg", 0.6675, 0.6415, 0.7394], ["O", 0.8255, 0.3871, 0.7496], ["O", 0.5058, 0.3254, 0.6994], ["Al", 0.3108, 0.4702, 0.7416], ["Al", 0.0168, 0.2239, 0.9352], ["O", 0.5058, 0.8569, 0.7021], ["Al", 0.1653, 0.5088, 0.6748], ["O", 0.8453, 0.7053, 0.9627], ["O", 0.6076, 0.0628, 0.7967], ["O", 0.8636, 0.1869, 0.9606], ["Al", 0.0322, 0.2637, 0.7753], ["Mg", 0.9109, 0.4321, 0.8164], ["Al", 0.0458, 0.0345, 0.8947], ["O", 0.0312, 0.3725, 0.914], ["O", 0.0114, 0.5123, 0.6501], ["O", 0.9897, 0.5188, 0.9626], ["O", 0.8372, 0.1714, 0.6505], ["Mg", 0.8338, 0.3369, 0.6739], ["O", 0.5407, 0.827, 0.9098], ["O", 0.3126, 0.6601, 0.6516], ["O", 0.2696, 0.6596, 0.8756], ["Mg", 0.505, 0.1732, 0.6718], ["Mg", 0.7084, 0.0338, 0.8879], ["O", 0.1591, 0.3308, 0.9641], ["O", 0.8771, 0.0121, 0.7019], ["Al", 0.1683, 0.0144, 0.9467], ["O", 0.3316, 0.0051, 0.6989], ["O", 0.3333, 0.1539, 0.8039], ["O", 0.6544, 0.3368, 0.9621], ["Mg", 0.2209, 0.6969, 0.7907], ["O", 0.0174, 0.3612, 0.6948], ["Al", 0.0445, 0.1883, 0.8416], ["Mg", 0.0073, 0.1844, 0.6761], ["Mg", 0.4968, 0.8073, 0.77], ["Al", 0.5619, 0.2447, 0.8842], ["O", 0.9704, 0.4672, 0.8568], ["O", 0.5515, 0.5246, 0.8098], ["O", 0.9921, 0.0882, 0.7592], ["O", 0.1492, 0.3396, 0.8653], ["O", 0.5406, 0.6403, 0.8575], ["O", 0.062, 0.9064, 0.916], ["Mg", 0.6821, 0.01, 0.6776], ["Mg", 0.6617, 0.5101, 0.674], ["O", 0.0318, 0.8706, 0.7005], ["Mg", 0.8445, 0.3679, 0.9296], ["O", 0.7188, 0.3888, 0.8003], ["O", 0.0394, 0.9336, 0.8041], ["O", 0.8328, 0.7139, 0.7653], ["O", 0.3462, 0.8593, 0.7582], ["Al", 0.1083, 0.4727, 0.8798], ["O", 0.1196, 0.2264, 0.8053], ["O", 0.891, 0.0369, 0.9101], ["O", 0.6825, 0.8561, 0.6506], ["O", 0.6733, 0.8468, 0.8011], ["O", 0.8376, 0.6767, 0.6507], ["O", 0.1689, 0.8485, 0.6508], ["O", 0.3863, 0.3263, 0.8561], ["O", 0.3252, 0.1597, 0.6499], ["Al", 0.4404, 0.6766, 0.8854], ["O", 0.1814, 0.0201, 0.7492], ["O", 0.4165, 0.0912, 0.8632], ["O", 0.8532, 0.0906, 0.8441], ["O", 0.5387, 0.1808, 0.7544], ["O", 0.6535, 0.6772, 0.6979], ["O", 0.4808, 0.4709, 0.9634], ["O", 0.5629, 0.9176, 0.8534], ["Al", 0.6693, 0.3473, 0.7226], ["Mg", 0.399, 0.0191, 0.7884], ["Mg", 0.3203, 0.4985, 0.9461], ["Al", 0.494, 0.3226, 0.9473], ["Al", 0.4935, 0.6856, 0.7028], ["Mg", 0.4975, 0.0186, 0.7247], ["O", 0.1737, 0.351, 0.6506], ["Al", 0.7114, 0.2417, 0.7782], ["Mg", 0.4958, 0.3574, 0.7821], ["O", 0.8144, 0.49, 0.6982], ["Mg", 0.3364, 0.8366, 0.6743], ["Mg", 0.8623, 0.8861, 0.7843], ["O", 0.4997, 0.9852, 0.9632], ["O", 0.3329, 0.1637, 0.964], ["O", 0.3696, 0.5075, 0.9051], ["O", 0.3275, 0.3252, 0.7552], ["Al", 0.5559, 0.4817, 0.8478], ["Al", 0.8665, 0.5474, 0.8706], ["O", 0.3213, 0.5104, 0.7005], ["Al", 0.3074, 0.1435, 0.8434], ["Al", 0.81, 0.5364, 0.772], ["O", 0.1688, 0.1945, 0.9158], ["O", 0.6669, 0.8431, 0.9641], ["Mg", 0.8313, 0.8401, 0.6759]]}, "structure_after_r2scan": {"lattice_angstrom": [[9.228, 5.328, 0.0], [-9.228, 5.328, 0.0], [0.0, 0.0, 44.692]], "sites_fractional": [["Si", 0.0005, 0.5006, 0.613], ["Si", 0.1657, 0.8336, 0.613], ["Si", 0.0018, 0.9995, 0.613], ["Si", 0.1672, 0.3349, 0.6132], ["Si", 0.3301, 0.6629, 0.6142], ["Si", 0.3317, 0.1641, 0.6125], ["Si", 0.4986, 0.4972, 0.6135], ["Si", 0.6677, 0.8338, 0.6144], ["Si", 0.5, 0.9975, 0.6131], ["Si", 0.6658, 0.3313, 0.6123], ["Si", 0.8325, 0.6662, 0.6136], ["Si", 0.833, 0.1645, 0.6133], ["C", 0.1666, 0.6673, 0.5994], ["C", 0.3331, 0.9985, 0.5991], ["C", 0.1668, 0.1676, 0.5993], ["C", 0.3331, 0.4998, 0.5994], ["C", 0.4984, 0.8299, 0.6002], ["C", 0.4985, 0.3308, 0.5989], ["C", 0.6658, 0.6657, 0.5999], ["C", 0.8349, 0.9995, 0.5994], ["C", 0.6666, 0.1643, 0.599], ["C", 0.8334, 0.4999, 0.5994], ["C", 0.9994, 0.8322, 0.5992], ["C", 0.9997, 0.333, 0.5995], ["Si", 0.1668, 0.667, 0.557], ["Si", 0.3334, 0.9997, 0.5569], ["Si", 0.1666, 0.1671, 0.5569], ["Si", 0.3334, 0.5003, 0.5571], ["Si", 0.4995, 0.8322, 0.5574], ["Si", 0.4995, 0.3327, 0.5568], ["Si", 0.6665, 0.6666, 0.5574], ["Si", 0.8337, 0.9999, 0.5571], ["Si", 0.6666, 0.166, 0.5569], ["Si", 0.8335, 0.5002, 0.557], ["Si", 0.9996, 0.8329, 0.5569], ["Si", 0.9998, 0.3331, 0.5571], ["C", 0.1667, 0.5, 0.5429], ["C", 0.3333, 0.8333, 0.5429], ["C", 0.1667, 1.0, 0.5429], ["C", 0.3333, 0.3333, 0.5429], ["C", 0.5, 0.6667, 0.5429], ["C", 0.5, 0.1667, 0.5429], ["C", 0.6667, 0.5, 0.5429], ["C", 0.8333, 0.8333, 0.5429], ["C", 0.6667, 1.0, 0.5429], ["C", 0.8333, 0.3333, 0.5429], ["C", 0.0, 0.6667, 0.5429], ["C", 0.0, 0.1667, 0.5429], ["Si", 0.1667, 0.5, 0.5005], ["Si", 0.3333, 0.8333, 0.5005], ["Si", 0.1667, 1.0, 0.5005], ["Si", 0.3333, 0.3333, 0.5005], ["Si", 0.5, 0.6667, 0.5005], ["Si", 0.5, 0.1667, 0.5005], ["Si", 0.6667, 0.5, 0.5005], ["Si", 0.8333, 0.8333, 0.5005], ["Si", 0.6667, 1.0, 0.5005], ["Si", 0.8333, 0.3333, 0.5005], ["Si", 0.0, 0.6667, 0.5005], ["Si", 0.0, 0.1667, 0.5005], ["C", 0.1667, 0.6667, 0.4864], ["C", 0.3333, 0.0, 0.4864], ["C", 0.1667, 0.1667, 0.4864], ["C", 0.3333, 0.5, 0.4864], ["C", 0.5, 0.8333, 0.4864], ["C", 0.5, 0.3333, 0.4864], ["C", 0.6667, 0.6667, 0.4864], ["C", 0.8333, 0.0, 0.4864], ["C", 0.6667, 0.1667, 0.4864], ["C", 0.8333, 0.5, 0.4864], ["C", 0.0, 0.8333, 0.4864], ["C", 0.0, 0.3333, 0.4864], ["Si", 0.1667, 0.6667, 0.4442], ["Si", 0.3333, 0.0, 0.4442], ["Si", 0.1667, 0.1667, 0.4442], ["Si", 0.3333, 0.5, 0.4442], ["Si", 0.5, 0.8333, 0.4442], ["Si", 0.5, 0.3333, 0.4442], ["Si", 0.6667, 0.6667, 0.4442], ["Si", 0.8333, 0.0, 0.4442], ["Si", 0.6667, 0.1667, 0.4442], ["Si", 0.8333, 0.5, 0.4442], ["Si", 0.0, 0.8333, 0.4442], ["Si", 0.0, 0.3333, 0.4442], ["C", 1.0, 0.5, 0.4302], ["C", 0.1667, 0.8333, 0.4302], ["C", 0.0, 0.0, 0.4302], ["C", 0.1667, 0.3333, 0.4302], ["C", 0.3333, 0.6667, 0.4302], ["C", 0.3333, 0.1667, 0.4302], ["C", 0.5, 0.5, 0.4302], ["C", 0.6667, 0.8333, 0.4302], ["C", 0.5, 1.0, 0.4302], ["C", 0.6667, 0.3333, 0.4302], ["C", 0.8333, 0.6667, 0.4302], ["C", 0.8333, 0.1667, 0.4302], ["Si", 1.0, 0.5, 0.3878], ["Si", 0.1667, 0.8333, 0.3878], ["Si", 0.0, 0.0, 0.3878], ["Si", 0.1667, 0.3333, 0.3878], ["Si", 0.3333, 0.6667, 0.3878], ["Si", 0.3333, 0.1667, 0.3878], ["Si", 0.5, 0.5, 0.3878], ["Si", 0.6667, 0.8333, 0.3878], ["Si", 0.5, 1.0, 0.3878], ["Si", 0.6667, 0.3333, 0.3878], ["Si", 0.8333, 0.6667, 0.3878], ["Si", 0.8333, 0.1667, 0.3878], ["C", 0.1667, 0.6667, 0.3737], ["C", 0.3333, 0.0, 0.3737], ["C", 0.1667, 0.1667, 0.3737], ["C", 0.3333, 0.5, 0.3737], ["C", 0.5, 0.8333, 0.3737], ["C", 0.5, 0.3333, 0.3737], ["C", 0.6667, 0.6667, 0.3737], ["C", 0.8333, 0.0, 0.3737], ["C", 0.6667, 0.1667, 0.3737], ["C", 0.8333, 0.5, 0.3737], ["C", 0.0, 0.8333, 0.3737], ["C", 0.0, 0.3333, 0.3737], ["H", 0.1667, 0.6667, 0.3498], ["H", 0.3333, 0.0, 0.3498], ["H", 0.1667, 0.1667, 0.3498], ["H", 0.3333, 0.5, 0.3498], ["H", 0.5, 0.8333, 0.3498], ["H", 0.5, 0.3333, 0.3498], ["H", 0.6667, 0.6667, 0.3498], ["H", 0.8333, 0.0, 0.3498], ["H", 0.6667, 0.1667, 0.3498], ["H", 0.8333, 0.5, 0.3498], ["H", 0.0, 0.8333, 0.3498], ["H", 0.0, 0.3333, 0.3498], ["Si", 0.9978, 0.5029, 0.9982], ["Si", 0.1671, 0.8372, 1.0], ["Si", 0.0012, 0.0023, 0.0021], ["Si", 0.1616, 0.3308, 0.0007], ["Si", 0.3357, 0.6697, 0.0005], ["Si", 0.3319, 0.1643, 0.0021], ["Si", 0.4979, 0.4955, 0.0002], ["Si", 0.6667, 0.834, 0.0011], ["Si", 0.5011, 0.9992, 0.9991], ["Si", 0.6675, 0.334, 0.9991], ["Si", 0.8333, 0.6711, 0.9989], ["Si", 0.838, 0.1703, 0.9975], ["C", 0.1675, 0.6691, 0.0128], ["C", 0.3352, 0.0002, 0.0142], ["C", 0.1674, 0.1679, 0.0151], ["C", 0.3319, 0.4993, 0.0133], ["C", 0.5009, 0.8343, 0.0148], ["C", 0.4998, 0.3313, 0.0143], ["C", 0.6641, 0.665, 0.0134], ["C", 0.8338, 0.002, 0.0137], ["C", 0.6691, 0.1674, 0.0122], ["C", 0.8315, 0.5022, 0.0132], ["C", 0.0001, 0.8346, 0.0147], ["C", 0.9989, 0.3358, 0.0137], ["Si", 0.1665, 0.667, 0.0557], ["Si", 0.3338, 0.9997, 0.0564], ["Si", 0.1668, 0.1669, 0.057], ["Si", 0.3329, 0.4999, 0.0561], ["Si", 0.5001, 0.8336, 0.0566], ["Si", 0.5003, 0.333, 0.0565], ["Si", 0.6662, 0.666, 0.0561], ["Si", 0.8333, 0.0007, 0.0562], ["Si", 0.6677, 0.167, 0.0554], ["Si", 0.8329, 0.5003, 0.0557], ["Si", 0.9998, 0.833, 0.0565], ["Si", 0.9992, 0.3339, 0.0559], ["C", 0.1667, 0.5, 0.0703], ["C", 0.3333, 0.8333, 0.0703], ["C", 0.1667, 1.0, 0.0703], ["C", 0.3333, 0.3333, 0.0703], ["C", 0.5, 0.6667, 0.0703], ["C", 0.5, 0.1667, 0.0703], ["C", 0.6667, 0.5, 0.0703], ["C", 0.8333, 0.8333, 0.0703], ["C", 0.6667, 1.0, 0.0703], ["C", 0.8333, 0.3333, 0.0703], ["C", 0.0, 0.6667, 0.0703], ["C", 0.0, 0.1667, 0.0703], ["Si", 0.1667, 0.5, 0.1127], ["Si", 0.3333, 0.8333, 0.1127], ["Si", 0.1667, 1.0, 0.1127], ["Si", 0.3333, 0.3333, 0.1127], ["Si", 0.5, 0.6667, 0.1127], ["Si", 0.5, 0.1667, 0.1127], ["Si", 0.6667, 0.5, 0.1127], ["Si", 0.8333, 0.8333, 0.1127], ["Si", 0.6667, 1.0, 0.1127], ["Si", 0.8333, 0.3333, 0.1127], ["Si", 0.0, 0.6667, 0.1127], ["Si", 0.0, 0.1667, 0.1127], ["C", 0.1667, 0.6667, 0.1268], ["C", 0.3333, 0.0, 0.1268], ["C", 0.1667, 0.1667, 0.1268], ["C", 0.3333, 0.5, 0.1268], ["C", 0.5, 0.8333, 0.1268], ["C", 0.5, 0.3333, 0.1268], ["C", 0.6667, 0.6667, 0.1268], ["C", 0.8333, 0.0, 0.1268], ["C", 0.6667, 0.1667, 0.1268], ["C", 0.8333, 0.5, 0.1268], ["C", 0.0, 0.8333, 0.1268], ["C", 0.0, 0.3333, 0.1268], ["Si", 0.1667, 0.6667, 0.169], ["Si", 0.3333, 0.0, 0.169], ["Si", 0.1667, 0.1667, 0.169], ["Si", 0.3333, 0.5, 0.169], ["Si", 0.5, 0.8333, 0.169], ["Si", 0.5, 0.3333, 0.169], ["Si", 0.6667, 0.6667, 0.169], ["Si", 0.8333, 0.0, 0.169], ["Si", 0.6667, 0.1667, 0.169], ["Si", 0.8333, 0.5, 0.169], ["Si", 0.0, 0.8333, 0.169], ["Si", 0.0, 0.3333, 0.169], ["C", 1.0, 0.5, 0.183], ["C", 0.1667, 0.8333, 0.183], ["C", 0.0, 0.0, 0.183], ["C", 0.1667, 0.3333, 0.183], ["C", 0.3333, 0.6667, 0.183], ["C", 0.3333, 0.1667, 0.183], ["C", 0.5, 0.5, 0.183], ["C", 0.6667, 0.8333, 0.183], ["C", 0.5, 1.0, 0.183], ["C", 0.6667, 0.3333, 0.183], ["C", 0.8333, 0.6667, 0.183], ["C", 0.8333, 0.1667, 0.183], ["Si", 1.0, 0.5, 0.2254], ["Si", 0.1667, 0.8333, 0.2254], ["Si", 0.0, 0.0, 0.2254], ["Si", 0.1667, 0.3333, 0.2254], ["Si", 0.3333, 0.6667, 0.2254], ["Si", 0.3333, 0.1667, 0.2254], ["Si", 0.5, 0.5, 0.2254], ["Si", 0.6667, 0.8333, 0.2254], ["Si", 0.5, 1.0, 0.2254], ["Si", 0.6667, 0.3333, 0.2254], ["Si", 0.8333, 0.6667, 0.2254], ["Si", 0.8333, 0.1667, 0.2254], ["C", 0.1667, 0.6667, 0.2395], ["C", 0.3333, 0.0, 0.2395], ["C", 0.1667, 0.1667, 0.2395], ["C", 0.3333, 0.5, 0.2395], ["C", 0.5, 0.8333, 0.2395], ["C", 0.5, 0.3333, 0.2395], ["C", 0.6667, 0.6667, 0.2395], ["C", 0.8333, 0.0, 0.2395], ["C", 0.6667, 0.1667, 0.2395], ["C", 0.8333, 0.5, 0.2395], ["C", 0.0, 0.8333, 0.2395], ["C", 0.0, 0.3333, 0.2395], ["H", 0.1667, 0.6667, 0.2634], ["H", 0.3333, 0.0, 0.2634], ["H", 0.1667, 0.1667, 0.2634], ["H", 0.3333, 0.5, 0.2634], ["H", 0.5, 0.8333, 0.2634], ["H", 0.5, 0.3333, 0.2634], ["H", 0.6667, 0.6667, 0.2634], ["H", 0.8333, 0.0, 0.2634], ["H", 0.6667, 0.1667, 0.2634], ["H", 0.8333, 0.5, 0.2634], ["H", 0.0, 0.8333, 0.2634], ["H", 0.0, 0.3333, 0.2634], ["O", 0.4756, 0.6349, 0.7449], ["O", 0.2301, 0.8281, 0.8198], ["Mg", 0.837, 0.8602, 0.9417], ["Mg", 0.3398, 0.1756, 0.7269], ["Mg", 0.9913, 0.6786, 0.9391], ["Al", 0.2904, 0.3127, 0.8902], ["Al", 0.6815, 0.9785, 0.8234], ["O", 0.1623, 0.8558, 0.9633], ["O", 0.3784, 0.6631, 0.8031], ["Mg", 0.3363, 0.3355, 0.6748], ["Mg", 0.0042, 0.4591, 0.7277], ["Al", 0.5228, 0.6551, 0.8183], ["O", 0.6544, 0.1697, 0.7009], ["Al", 0.0367, 0.7592, 0.8179], ["O", 0.493, 0.4827, 0.6496], ["O", 0.4982, 0.995, 0.6499], ["O", 0.1157, 0.0629, 0.8585], ["Mg", 0.9829, 0.6553, 0.6775], ["Al", 0.1506, 0.0769, 0.7838], ["O", 0.1718, 0.1463, 0.698], ["O", 0.4538, 0.2791, 0.9097], ["O", 0.6621, 0.4059, 0.8647], ["O", 0.6808, 0.1886, 0.9002], ["O", 0.9953, 0.5995, 0.792], ["O", 0.016, 0.0005, 0.65], ["Mg", 0.1797, 0.8378, 0.7279], ["O", 0.6323, 0.4409, 0.7504], ["O", 0.8781, 0.2432, 0.7918], ["O", 0.1338, 0.4197, 0.7567], ["O", 0.1441, 0.6497, 0.702], ["O", 0.8844, 0.5394, 0.9086], ["O", 0.3586, 0.6763, 0.9633], ["Al", 0.1685, 0.9964, 0.6728], ["O", 0.6648, 0.329, 0.6487], ["Al", 0.5104, 0.836, 0.9472], ["Al", 0.0243, 0.0111, 0.7226], ["O", 0.0129, 0.0156, 0.9649], ["O", 0.915, 0.6756, 0.8468], ["Mg", 0.3538, 0.8521, 0.8551], ["Mg", 0.6608, 0.6233, 0.7398], ["O", 0.8167, 0.3666, 0.7492], ["O", 0.5008, 0.3133, 0.6994], ["Al", 0.3063, 0.4576, 0.742], ["Al", 0.0108, 0.2104, 0.9362], ["O", 0.5012, 0.8451, 0.7019], ["Al", 0.1609, 0.5004, 0.6749], ["O", 0.8405, 0.6963, 0.9628], ["O", 0.6008, 0.0339, 0.7942], ["O", 0.8593, 0.1803, 0.9608], ["Al", 0.0266, 0.2455, 0.7751], ["Mg", 0.9022, 0.4091, 0.8166], ["Al", 0.033, 0.0161, 0.8943], ["O", 0.0246, 0.3556, 0.9141], ["O", 0.0071, 0.5041, 0.6501], ["O", 0.9879, 0.512, 0.9625], ["O", 0.8336, 0.1638, 0.6503], ["Mg", 0.8302, 0.3278, 0.6736], ["O", 0.5302, 0.808, 0.9098], ["O", 0.3084, 0.6515, 0.6514], ["O", 0.2616, 0.6385, 0.8756], ["Mg", 0.5004, 0.163, 0.6716], ["Mg", 0.7003, 0.0182, 0.8875], ["O", 0.1561, 0.3231, 0.9639], ["O", 0.8719, 0.0014, 0.7018], ["Al", 0.1614, 0.011, 0.9457], ["O", 0.3259, 0.9927, 0.6986], ["O", 0.3258, 0.1339, 0.8041], ["O", 0.6505, 0.3299, 0.9622], ["Mg", 0.2143, 0.6766, 0.7901], ["O", 0.0131, 0.3505, 0.6946], ["Al", 0.0392, 0.1703, 0.8413], ["Mg", 0.0036, 0.1741, 0.6758], ["Mg", 0.4947, 0.798, 0.7712], ["Al", 0.5539, 0.2266, 0.8846], ["O", 0.9616, 0.4458, 0.8572], ["O", 0.5434, 0.5032, 0.81], ["O", 0.9856, 0.0696, 0.7593], ["O", 0.1421, 0.319, 0.8657], ["O", 0.5315, 0.6198, 0.8577], ["O", 0.0462, 0.8889, 0.9165], ["Mg", 0.6776, 0.0001, 0.6772], ["Mg", 0.6573, 0.4997, 0.674], ["O", 0.0261, 0.8586, 0.7001], ["Mg", 0.84, 0.3542, 0.93], ["O", 0.7104, 0.3647, 0.8003], ["O", 0.0342, 0.9131, 0.804], ["O", 0.8287, 0.6936, 0.7651], ["O", 0.3366, 0.8396, 0.7579], ["Al", 0.101, 0.4523, 0.88], ["O", 0.1144, 0.2083, 0.8051], ["O", 0.8814, 0.0222, 0.9099], ["O", 0.6798, 0.8481, 0.6505], ["O", 0.668, 0.8243, 0.8018], ["O", 0.8336, 0.6678, 0.6507], ["O", 0.1659, 0.8413, 0.6505], ["O", 0.3781, 0.3058, 0.8563], ["O", 0.3217, 0.152, 0.6499], ["Al", 0.4314, 0.6552, 0.8858], ["O", 0.1771, 0.0055, 0.7491], ["O", 0.408, 0.0718, 0.8638], ["O", 0.8485, 0.0717, 0.8435], ["O", 0.5285, 0.1613, 0.7547], ["O", 0.6491, 0.6655, 0.6984], ["O", 0.4788, 0.4651, 0.9633], ["O", 0.5584, 0.9047, 0.8529], ["Al", 0.6641, 0.3334, 0.7223], ["Mg", 0.3904, 0.9995, 0.7877], ["Mg", 0.3174, 0.4912, 0.9463], ["Al", 0.4903, 0.315, 0.9473], ["Al", 0.4895, 0.6744, 0.7036], ["Mg", 0.4901, 0.0037, 0.7246], ["O", 0.1703, 0.3432, 0.6506], ["Al", 0.7038, 0.2199, 0.7775], ["Mg", 0.4874, 0.3367, 0.7822], ["O", 0.8095, 0.4788, 0.6985], ["Mg", 0.3322, 0.8267, 0.6739], ["Mg", 0.8559, 0.8638, 0.7848], ["O", 0.4975, 0.9786, 0.9629], ["O", 0.3284, 0.1587, 0.964], ["O", 0.3618, 0.487, 0.9055], ["O", 0.3227, 0.3117, 0.755], ["Al", 0.5476, 0.4612, 0.848], ["Al", 0.8592, 0.5279, 0.8708], ["O", 0.3169, 0.5001, 0.7009], ["Al", 0.2996, 0.1233, 0.8436], ["Al", 0.8018, 0.5147, 0.7723], ["O", 0.161, 0.1719, 0.9163], ["O", 0.6643, 0.838, 0.964], ["Mg", 0.8253, 0.8291, 0.6758]]}, "definitions": "The barrier for holes is the channel's valence edge less the insulator's, and that for electrons is the insulator's conduction edge less the channel's. By our own rule, the glass's valence edge passes over one filled level for every 20 anions, which in oxides usually puts it 0.2 to 0.7 eV under the highest, and with nitrogen can put it further. Its conduction edge passes over up to as many empty levels that are spread over fewer than ten atoms.", "run_times": ["r²SCAN and HSE06 on the channel's crystal (8 atoms): 8 s on 16 vCPUs (Intel Xeon).", "melt, quench and vibrations of the glass with PET-MAD, 6 runs (126 atoms): 1,269 to 2,663 s each on 4 vCPUs (AMD EPYC, Intel Xeon).", "r²SCAN relaxation of the glass in the DFT code, 6 runs (126 atoms): 90 to 244 s each on 16 vCPUs (AMD EPYC, Intel Xeon).", "levels of the glass in the DFT code, once with HSE06 and twice with dielectric-dependent PBE0, 6 runs (126 atoms): 185 to 324 s each on 16 vCPUs (AMD EPYC).", "melt and quench of the insulator on the channel with PET-MAD, 10 runs (297 atoms): 968 to 2,097 s each on 16 vCPUs (AMD EPYC, Intel Xeon).", "r²SCAN relaxation of the stack in the DFT code, 10 runs (393 atoms): 152 to 564 s each on 16 vCPUs (AMD EPYC, Intel Xeon)."]}